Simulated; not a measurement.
{"series": "Core levels after adsorption of the carboxylic acids, RCOOH, on hydroxylated monoclinic HfO₂(-111), with 2.3 terminal OH and 2.3 bridging OH per nm²", "what_changes": "the group R", "about": "These values are gathered from the members' own records, and the series may have further members that aren't given here. A pair of members is compared in the methods that have both. The methods disagree on it if two put it in opposite orders, each by more than any stated margin, and it's otherwise too close to tell if one is within that margin. Signs are counted likewise. A percentage is null where the mean size is within the margin. Agreement between methods doesn't show that they're right.", "quantities": [{"quantity": "O 1s binding energy from the clean face's vacuum level, in eV", "methods_and_checks": ["Plane-wave PAW DFT in VASP 6.6.1, as the difference of total energies with and without a core hole, corrected on a surface for the hole's periodic images. Each functional takes the same structure, which r²SCAN+rVV10 in our DFT code relaxed, mostly from a learned potential's proposal. Each element's binding energies are tied to one measured line, so the functionals' agreement on their size shows little, and it's their changes between members that test them. The runs have a frozen core, and on our test molecules r²SCAN's 2p shifts of Al, Si, P and S were on average 6 to 7% larger than all-electron PySCF's, by up to 0.6 eV, and some metals' were off by as large a share or more. A small shift whose initial- and final-state parts nearly cancel can be off by a larger one. A member with unlike atoms of an element gives the sort that its note names. Unless the quantity names an element, that atom can be of another element from one member to the next, as the one that binds comes first. Outside metals each face has its own zero, its vacuum level, so a change of binding energy between faces includes that of their potentials, and spectra wouldn't show it as it stands. Members can differ in their site and coverage, and their own records have the known errors."], "members": [{"member": "HCOOH", "note": "1s of O in HCOOH, bonded to C, and to Hf of the surface; its sort is unchecked against measurements", "r²SCAN": 537.84, "HSE06": 537.85, "PBEsol": 537.81}, {"member": "AcOH", "note": "1s of O in AcOH, bonded to C, and to Hf of the surface; its sort is unchecked against measurements", "r²SCAN": 537.44, "HSE06": 537.42, "PBEsol": 537.46}, {"member": "EtCOOH", "note": "1s of O in EtCOOH, bonded to C, and to Hf of the surface; its sort is unchecked against measurements", "r²SCAN": 537.46, "HSE06": 537.43, "PBEsol": 537.47}, {"member": "tBuCOOH", "note": "1s of O in tBuCOOH, bonded to C, and to Hf of the surface; its sort is unchecked against measurements", "r²SCAN": 537.28, "HSE06": 537.25, "PBEsol": 537.3}, {"member": "CF3COOH", "note": "1s of O in CF3COOH, bonded to C, and to Hf of the surface; its sort is unchecked against measurements", "r²SCAN": 536.31, "HSE06": 536.29, "PBEsol": 536.37}], "agreement": {"margin": 0.1, "all methods": {"on_each_member's_sign": {"agree": 5, "disagree": 0}, "on_each_pair's_order": {"agree": 9, "disagree": 0, "too_close_to_tell": 1}}, "HSE06 against r²SCAN": {"on_each_member's_sign": {"agree": 5, "disagree": 0}, "on_each_pair's_order": {"agree": 9, "disagree": 0, "too_close_to_tell": 1}, "mean_difference": -0.018, "mean_absolute_difference_as_percent_of_the_mean_size": 0.0, "mean_absolute_difference_in_changes_between_members_as_percent_of_their_mean_size": 2.8}, "PBEsol against r²SCAN": {"on_each_member's_sign": {"agree": 5, "disagree": 0}, "on_each_pair's_order": {"agree": 9, "disagree": 0, "too_close_to_tell": 1}, "mean_difference": 0.016, "mean_absolute_difference_as_percent_of_the_mean_size": 0.0, "mean_absolute_difference_in_changes_between_members_as_percent_of_their_mean_size": 5.9}}}, {"quantity": "shift of the named atom's line from the free molecule's, in eV", "methods_and_checks": ["Plane-wave PAW DFT in VASP 6.6.1, as the difference of total energies with and without a core hole, corrected on a surface for the hole's periodic images. Each functional takes the same structure, which r²SCAN+rVV10 in our DFT code relaxed, mostly from a learned potential's proposal. Each element's binding energies are tied to one measured line, so the functionals' agreement on their size shows little, and it's their changes between members that test them. The runs have a frozen core, and on our test molecules r²SCAN's 2p shifts of Al, Si, P and S were on average 6 to 7% larger than all-electron PySCF's, by up to 0.6 eV, and some metals' were off by as large a share or more. A small shift whose initial- and final-state parts nearly cancel can be off by a larger one. A member with unlike atoms of an element gives the sort that its note names. Unless the quantity names an element, that atom can be of another element from one member to the next, as the one that binds comes first. Outside metals each face has its own zero, its vacuum level, so a change of binding energy between faces includes that of their potentials, and spectra wouldn't show it as it stands. Members can differ in their site and coverage, and their own records have the known errors."], "members": [{"member": "HCOOH", "note": "1s of O in HCOOH, bonded to C, and to Hf of the surface; counted from free HCOOH's O bonded to C; its sort is unchecked against measurements", "r²SCAN": -1.04, "HSE06": -1.02, "PBEsol": -1.15}, {"member": "AcOH", "note": "1s of O in AcOH, bonded to C, and to Hf of the surface; counted from free AcOH's O bonded to C; its sort is unchecked against measurements", "r²SCAN": -0.75, "HSE06": -0.78, "PBEsol": -0.8}, {"member": "EtCOOH", "note": "1s of O in EtCOOH, bonded to C, and to Hf of the surface; counted from free EtCOOH's O bonded to C; its sort is unchecked against measurements", "r²SCAN": -0.6, "HSE06": -0.63, "PBEsol": -0.66}, {"member": "tBuCOOH", "note": "1s of O in tBuCOOH, bonded to C, and to Hf of the surface; counted from free tBuCOOH's O bonded to C; its sort is unchecked against measurements", "r²SCAN": -0.56, "HSE06": -0.59, "PBEsol": -0.62}, {"member": "CF3COOH", "note": "1s of O in CF3COOH, bonded to C, and to Hf of the surface; counted from free CF3COOH's O bonded to C; its sort is unchecked against measurements", "r²SCAN": -3.15, "HSE06": -3.2, "PBEsol": -3.11}], "agreement": {"margin": 0.1, "all methods": {"on_each_member's_sign": {"agree": 5, "disagree": 0}, "on_each_pair's_order": {"agree": 9, "disagree": 0, "too_close_to_tell": 1}}, "HSE06 against r²SCAN": {"on_each_member's_sign": {"agree": 5, "disagree": 0}, "on_each_pair's_order": {"agree": 9, "disagree": 0, "too_close_to_tell": 1}, "mean_difference": -0.024, "mean_absolute_difference_as_percent_of_the_mean_size": 2.6, "mean_absolute_difference_in_changes_between_members_as_percent_of_their_mean_size": 2.5}, "PBEsol against r²SCAN": {"on_each_member's_sign": {"agree": 5, "disagree": 0}, "on_each_pair's_order": {"agree": 9, "disagree": 0, "too_close_to_tell": 1}, "mean_difference": -0.048, "mean_absolute_difference_as_percent_of_the_mean_size": 5.2, "mean_absolute_difference_in_changes_between_members_as_percent_of_their_mean_size": 5.5}}}, {"quantity": "C 1s binding energy from the clean face's vacuum level, in eV", "methods_and_checks": ["Plane-wave PAW DFT in VASP 6.6.1, as the difference of total energies with and without a core hole, corrected on a surface for the hole's periodic images. Each functional takes the same structure, which r²SCAN+rVV10 in our DFT code relaxed, mostly from a learned potential's proposal. Each element's binding energies are tied to one measured line, so the functionals' agreement on their size shows little, and it's their changes between members that test them. The runs have a frozen core, and on our test molecules r²SCAN's 2p shifts of Al, Si, P and S were on average 6 to 7% larger than all-electron PySCF's, by up to 0.6 eV, and some metals' were off by as large a share or more. A small shift whose initial- and final-state parts nearly cancel can be off by a larger one. A member with unlike atoms of an element gives the sort that its note names. Unless the quantity names an element, that atom can be of another element from one member to the next, as the one that binds comes first. Outside metals each face has its own zero, its vacuum level, so a change of binding energy between faces includes that of their potentials, and spectra wouldn't show it as it stands. Members can differ in their site and coverage, and their own records have the known errors."], "members": [{"member": "HCOOH", "note": "1s of C in HCOOH, bonded to H and 2 O; its own record has a doubt; its sort is unchecked against measurements. Its energy was slow to settle, probably as electrons drifted into a level that the hole pulls down, so every functional's value may include some or all of that transfer.", "r²SCAN": 294.43, "HSE06": 294.84, "PBEsol": 294.16}, {"member": "AcOH", "note": "1s of C in AcOH, bonded to 2 O and C; its own record has a doubt; its sort is unchecked against measurements. Its energy was slow to settle, probably as electrons drifted into a level that the hole pulls down, so every functional's value may include some or all of that transfer.", "HSE06": 294.66, "PBEsol": 294.14}, {"member": "EtCOOH", "note": "1s of C in EtCOOH, bonded to 2 O and C; its own record has a doubt; its sort is unchecked against measurements. Its energy was slow to settle, probably as electrons drifted into a level that the hole pulls down, so every functional's value may include some or all of that transfer.", "HSE06": 294.51, "PBEsol": 293.99}, {"member": "tBuCOOH", "note": "1s of C in tBuCOOH, bonded to 2 O and C; its own record has a doubt; its sort is unchecked against measurements. Its energy was slow to settle, probably as electrons drifted into a level that the hole pulls down, so every functional's value may include some or all of that transfer.", "HSE06": 294.22, "PBEsol": 293.71}, {"member": "CF3COOH", "note": "1s of C in CF3COOH, bonded to 2 O and C, and to O of the surface; its sort is unchecked against measurements", "r²SCAN": 294.5, "HSE06": 294.71, "PBEsol": 294.37}]}, {"quantity": "shift from the substrate's own line, of a surface atom that the species has changed, in eV", "methods_and_checks": ["Plane-wave PAW DFT in VASP 6.6.1, as the difference of total energies with and without a core hole, corrected on a surface for the hole's periodic images. Each functional takes the same structure, which r²SCAN+rVV10 in our DFT code relaxed, mostly from a learned potential's proposal. Each element's binding energies are tied to one measured line, so the functionals' agreement on their size shows little, and it's their changes between members that test them. The runs have a frozen core, and on our test molecules r²SCAN's 2p shifts of Al, Si, P and S were on average 6 to 7% larger than all-electron PySCF's, by up to 0.6 eV, and some metals' were off by as large a share or more. A small shift whose initial- and final-state parts nearly cancel can be off by a larger one. A member with unlike atoms of an element gives the sort that its note names. Unless the quantity names an element, that atom can be of another element from one member to the next, as the one that binds comes first. Outside metals each face has its own zero, its vacuum level, so a change of binding energy between faces includes that of their potentials, and spectra wouldn't show it as it stands. Members can differ in their site and coverage, and their own records have the known errors."], "members": [{"member": "HCOOH", "note": "4f7/2 of surface Hf bonded to 6 O, and to O of the species; its sort is unchecked against measurements", "r²SCAN": 0.23, "HSE06": 0.25, "PBEsol": 0.22}, {"member": "AcOH", "note": "4f7/2 of surface Hf bonded to 6 O, and to O of the species; its sort is unchecked against measurements", "r²SCAN": 0.2, "HSE06": 0.22, "PBEsol": 0.19}, {"member": "EtCOOH", "note": "4f7/2 of surface Hf bonded to 6 O, and to O of the species; its sort is unchecked against measurements", "r²SCAN": 0.2, "HSE06": 0.22, "PBEsol": 0.19}, {"member": "tBuCOOH", "note": "4f7/2 of surface Hf bonded to 6 O, and to O of the species; its sort is unchecked against measurements", "r²SCAN": 0.21, "HSE06": 0.23, "PBEsol": 0.19}, {"member": "CF3COOH", "note": "4f7/2 of surface Hf bonded to 5 O, and to O of the species; its sort is unchecked against measurements", "r²SCAN": -0.05, "HSE06": -0.03, "PBEsol": -0.06}], "agreement": {"margin": 0.1, "all methods": {"on_each_member's_sign": {"agree": 4, "disagree": 0, "too_close_to_tell": 1}, "on_each_pair's_order": {"agree": 4, "disagree": 0, "too_close_to_tell": 6}}, "HSE06 against r²SCAN": {"on_each_member's_sign": {"agree": 4, "disagree": 0, "too_close_to_tell": 1}, "on_each_pair's_order": {"agree": 4, "disagree": 0, "too_close_to_tell": 6}, "mean_difference": 0.02, "mean_absolute_difference_as_percent_of_the_mean_size": 11.2, "mean_absolute_difference_in_changes_between_members_as_percent_of_their_mean_size": 0.0}, "PBEsol against r²SCAN": {"on_each_member's_sign": {"agree": 4, "disagree": 0, "too_close_to_tell": 1}, "on_each_pair's_order": {"agree": 4, "disagree": 0, "too_close_to_tell": 6}, "mean_difference": -0.012, "mean_absolute_difference_as_percent_of_the_mean_size": 6.7, "mean_absolute_difference_in_changes_between_members_as_percent_of_their_mean_size": 3.5}}}]}